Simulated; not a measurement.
{"series": "A film of tetragonal (P4mm) PbTiO₃ (001), 17 cation planes thick, at the polar bulk's lattice, between Ir-ended IrAl(001) electrodes", "what_changes": "the film's endings", "about": "These values are gathered from the members' own records, and the series may have further members that aren't given here. A pair of members is compared in the methods that have both. The methods disagree on it if two put it in opposite orders, each by more than any stated margin, and it's otherwise too close to tell if one is within that margin. Signs are counted likewise. A percentage is null where the mean size is within the margin. Agreement between methods doesn't show that they're right.", "quantities": [{"quantity": "the electron barrier at the top electrode, with the polarisation pointing towards it, with HSE06's band edges, in eV", "methods_and_checks": ["Each is a shorted, periodic stack at 0 K, relaxed in r²SCAN+rVV10 in VASP from one domain, with interfaces that the learned potential PET-MAD proposed. The other methods are single points on that structure. The electrodes are strained onto the film, by amounts and in cells that can differ between members. An alloy is one ordered arrangement. A stack with an electrode of pure Fe, Co or Ni has collinear spin, and any other has no spin, even if it's magnetic. A barrier is the distance from the Fermi level to the film's band edge, extrapolated to its outermost cations along the straight line of the electrostatic potential at its middle's atoms, whose slope is the field. In a polar (001) fluorite that line is fitted with a tail from each face, which falls to 31% a plane, so its field is the one that the middle would have without the faces' distortions. The values with HSE06's edges are r²SCAN+rVV10's, moved by HSE06's shift of the edge in the film's bulk, so for one bulk their changes are r²SCAN+rVV10's own. These ideal interfaces miss our marks against measured ones, which are rough, oxidised and full of defects. Our 52 barriers with HSE06's edges are a mean of 0.6 eV (28%) off, counting three that we couldn't calculate as wholly wrong, and their changes between electrodes 0.47 eV (94%), with 71% of signs right. In GaN the Fermi level always came out too near the valence band, by up to 1.2 eV. In our own tests, HSE06 in the whole stack differed from its edges alone by a mean of 0.15 eV, and by up to 0.7 (25%). An electrode twice as thick moved two stacks' barriers by up to 0.07 eV (3%), and Quantum ESPRESSO matched VASP's PBEsol barriers to a mean of 0.01 eV (under 1%). Faces of nearly the same energy can have very different barriers, and the search can miss a lower one. Between HfO₂, Hf₀.₅Zr₀.₅O₂ and ZrO₂ on one electrode, beyond the usual shift between those films, 30% of the barriers differed by over 0.25 eV (14% of their mean), and the worst by 2.5 eV, which can reverse the change on switching. So such a difference may come from the face that was found, and not from the film or electrode."], "members": [{"member": "ending in PbO", "note": "It has doubts on the k-mesh.", "HSE06's edges on r²SCAN+rVV10's line-up": 1.34}, {"member": "ending in TiO₂", "note": "It has doubts on the k-mesh. "}]}, {"quantity": "the electron barrier at the top electrode, with the polarisation pointing towards it, in eV", "methods_and_checks": ["Each is a shorted, periodic stack at 0 K, relaxed in r²SCAN+rVV10 in VASP from one domain, with interfaces that the learned potential PET-MAD proposed. The other methods are single points on that structure. The electrodes are strained onto the film, by amounts and in cells that can differ between members. An alloy is one ordered arrangement. A stack with an electrode of pure Fe, Co or Ni has collinear spin, and any other has no spin, even if it's magnetic. A barrier is the distance from the Fermi level to the film's band edge, extrapolated to its outermost cations along the straight line of the electrostatic potential at its middle's atoms, whose slope is the field. In a polar (001) fluorite that line is fitted with a tail from each face, which falls to 31% a plane, so its field is the one that the middle would have without the faces' distortions. These ideal interfaces miss our marks against measured ones, which are rough, oxidised and full of defects. Our 52 barriers with HSE06's edges are a mean of 0.6 eV (28%) off, counting three that we couldn't calculate as wholly wrong, and their changes between electrodes 0.47 eV (94%), with 71% of signs right. In GaN the Fermi level always came out too near the valence band, by up to 1.2 eV. In our own tests, HSE06 in the whole stack differed from its edges alone by a mean of 0.15 eV, and by up to 0.7 (25%). An electrode twice as thick moved two stacks' barriers by up to 0.07 eV (3%), and Quantum ESPRESSO matched VASP's PBEsol barriers to a mean of 0.01 eV (under 1%). Faces of nearly the same energy can have very different barriers, and the search can miss a lower one. Between HfO₂, Hf₀.₅Zr₀.₅O₂ and ZrO₂ on one electrode, beyond the usual shift between those films, 30% of the barriers differed by over 0.25 eV (14% of their mean), and the worst by 2.5 eV, which can reverse the change on switching. So such a difference may come from the face that was found, and not from the film or electrode."], "members": [{"member": "ending in PbO", "note": "It has doubts on the k-mesh.", "r²SCAN+rVV10": 0.81, "PBEsol": 0.64, "LDA": 0.57, "RPBE": 0.67, "TASK": 0.91}, {"member": "ending in TiO₂", "note": "It has doubts on the k-mesh. ", "r²SCAN+rVV10": -0.24, "PBEsol": -0.24, "LDA": -0.24, "RPBE": -0.24, "TASK": -0.24}], "agreement": {"margin": 0.05, "all methods": {"on_each_member's_sign": {"agree": 2, "disagree": 0}, "on_each_pair's_order": {"agree": 1, "disagree": 0}}, "PBEsol against r²SCAN+rVV10": {"on_each_member's_sign": {"agree": 2, "disagree": 0}, "on_each_pair's_order": {"agree": 1, "disagree": 0}, "mean_difference": -0.085, "mean_absolute_difference_as_percent_of_the_mean_size": 16.2, "mean_absolute_difference_in_changes_between_members_as_percent_of_their_mean_size": 16.2}, "LDA against r²SCAN+rVV10": {"on_each_member's_sign": {"agree": 2, "disagree": 0}, "on_each_pair's_order": {"agree": 1, "disagree": 0}, "mean_difference": -0.12, "mean_absolute_difference_as_percent_of_the_mean_size": 22.9, "mean_absolute_difference_in_changes_between_members_as_percent_of_their_mean_size": 22.9}, "RPBE against r²SCAN+rVV10": {"on_each_member's_sign": {"agree": 2, "disagree": 0}, "on_each_pair's_order": {"agree": 1, "disagree": 0}, "mean_difference": -0.07, "mean_absolute_difference_as_percent_of_the_mean_size": 13.3, "mean_absolute_difference_in_changes_between_members_as_percent_of_their_mean_size": 13.3}, "TASK against r²SCAN+rVV10": {"on_each_member's_sign": {"agree": 2, "disagree": 0}, "on_each_pair's_order": {"agree": 1, "disagree": 0}, "mean_difference": 0.05, "mean_absolute_difference_as_percent_of_the_mean_size": 9.5, "mean_absolute_difference_in_changes_between_members_as_percent_of_their_mean_size": 9.5}}}, {"quantity": "the electron barrier at the top electrode, with the polarisation pointing away from it, with HSE06's band edges, in eV", "methods_and_checks": ["Each is a shorted, periodic stack at 0 K, relaxed in r²SCAN+rVV10 in VASP from one domain, with interfaces that the learned potential PET-MAD proposed. The other methods are single points on that structure. The electrodes are strained onto the film, by amounts and in cells that can differ between members. An alloy is one ordered arrangement. A stack with an electrode of pure Fe, Co or Ni has collinear spin, and any other has no spin, even if it's magnetic. A barrier is the distance from the Fermi level to the film's band edge, extrapolated to its outermost cations along the straight line of the electrostatic potential at its middle's atoms, whose slope is the field. In a polar (001) fluorite that line is fitted with a tail from each face, which falls to 31% a plane, so its field is the one that the middle would have without the faces' distortions. The values with HSE06's edges are r²SCAN+rVV10's, moved by HSE06's shift of the edge in the film's bulk, so for one bulk their changes are r²SCAN+rVV10's own. These ideal interfaces miss our marks against measured ones, which are rough, oxidised and full of defects. Our 52 barriers with HSE06's edges are a mean of 0.6 eV (28%) off, counting three that we couldn't calculate as wholly wrong, and their changes between electrodes 0.47 eV (94%), with 71% of signs right. In GaN the Fermi level always came out too near the valence band, by up to 1.2 eV. In our own tests, HSE06 in the whole stack differed from its edges alone by a mean of 0.15 eV, and by up to 0.7 (25%). An electrode twice as thick moved two stacks' barriers by up to 0.07 eV (3%), and Quantum ESPRESSO matched VASP's PBEsol barriers to a mean of 0.01 eV (under 1%). Faces of nearly the same energy can have very different barriers, and the search can miss a lower one. Between HfO₂, Hf₀.₅Zr₀.₅O₂ and ZrO₂ on one electrode, beyond the usual shift between those films, 30% of the barriers differed by over 0.25 eV (14% of their mean), and the worst by 2.5 eV, which can reverse the change on switching. So such a difference may come from the face that was found, and not from the film or electrode."], "members": [{"member": "ending in PbO", "note": "It has doubts on the k-mesh.", "HSE06's edges on r²SCAN+rVV10's line-up": 1.34}, {"member": "ending in TiO₂", "note": "It has doubts on the k-mesh. ", "HSE06's edges on r²SCAN+rVV10's line-up": 1.17}]}, {"quantity": "the electron barrier at the top electrode, with the polarisation pointing away from it, in eV", "methods_and_checks": ["Each is a shorted, periodic stack at 0 K, relaxed in r²SCAN+rVV10 in VASP from one domain, with interfaces that the learned potential PET-MAD proposed. The other methods are single points on that structure. The electrodes are strained onto the film, by amounts and in cells that can differ between members. An alloy is one ordered arrangement. A stack with an electrode of pure Fe, Co or Ni has collinear spin, and any other has no spin, even if it's magnetic. A barrier is the distance from the Fermi level to the film's band edge, extrapolated to its outermost cations along the straight line of the electrostatic potential at its middle's atoms, whose slope is the field. In a polar (001) fluorite that line is fitted with a tail from each face, which falls to 31% a plane, so its field is the one that the middle would have without the faces' distortions. These ideal interfaces miss our marks against measured ones, which are rough, oxidised and full of defects. Our 52 barriers with HSE06's edges are a mean of 0.6 eV (28%) off, counting three that we couldn't calculate as wholly wrong, and their changes between electrodes 0.47 eV (94%), with 71% of signs right. In GaN the Fermi level always came out too near the valence band, by up to 1.2 eV. In our own tests, HSE06 in the whole stack differed from its edges alone by a mean of 0.15 eV, and by up to 0.7 (25%). An electrode twice as thick moved two stacks' barriers by up to 0.07 eV (3%), and Quantum ESPRESSO matched VASP's PBEsol barriers to a mean of 0.01 eV (under 1%). Faces of nearly the same energy can have very different barriers, and the search can miss a lower one. Between HfO₂, Hf₀.₅Zr₀.₅O₂ and ZrO₂ on one electrode, beyond the usual shift between those films, 30% of the barriers differed by over 0.25 eV (14% of their mean), and the worst by 2.5 eV, which can reverse the change on switching. So such a difference may come from the face that was found, and not from the film or electrode."], "members": [{"member": "ending in PbO", "note": "It has doubts on the k-mesh.", "r²SCAN+rVV10": 0.81, "PBEsol": 0.68, "LDA": 0.64, "TASK": 1.01}, {"member": "ending in TiO₂", "note": "It has doubts on the k-mesh. ", "r²SCAN+rVV10": 0.64, "PBEsol": 0.5, "LDA": 0.46, "RPBE": 0.53, "TASK": 0.8}]}, {"quantity": "the upward polarisation in the film's middle, as a share of the bulk's at the same strain, after relaxing from the upward state", "methods_and_checks": ["Each is a shorted, periodic stack at 0 K, relaxed in r²SCAN+rVV10 in VASP from one domain, with interfaces that the learned potential PET-MAD proposed. The other methods are single points on that structure. The electrodes are strained onto the film, by amounts and in cells that can differ between members. An alloy is one ordered arrangement. A stack with an electrode of pure Fe, Co or Ni has collinear spin, and any other has no spin, even if it's magnetic. The barriers' changes on switching also miss our mark. Eight are a mean of 0.7 eV (130%) from measured ones, which is worse than guessing no change. SrRuO₃'s screening length on BaTiO₃ is 2.1 and 3.4 times two measured ones. An electrode twice as thick moved two stacks' changes by 0.05 eV (14 and 10%). Faces of nearly the same energy can have very different barriers, and the search can miss a lower one. Between HfO₂, Hf₀.₅Zr₀.₅O₂ and ZrO₂ on one electrode, beyond the usual shift between those films, 30% of the barriers differed by over 0.25 eV (14% of their mean), and the worst by 2.5 eV, which can reverse the change on switching. So such a difference may come from the face that was found, and not from the film or electrode."], "members": [{"member": "ending in PbO", "note": "It has doubts on the k-mesh.", "r²SCAN+rVV10": 1.0}, {"member": "ending in TiO₂", "note": "It has doubts on the k-mesh. ", "r²SCAN+rVV10": 0.84}]}, {"quantity": "the top electrode's electron barrier with the polarisation pointing away from it, less that with it pointing towards it, in eV", "methods_and_checks": ["Each is a shorted, periodic stack at 0 K, relaxed in r²SCAN+rVV10 in VASP from one domain, with interfaces that the learned potential PET-MAD proposed. The other methods are single points on that structure. The electrodes are strained onto the film, by amounts and in cells that can differ between members. An alloy is one ordered arrangement. A stack with an electrode of pure Fe, Co or Ni has collinear spin, and any other has no spin, even if it's magnetic. A barrier is the distance from the Fermi level to the film's band edge, extrapolated to its outermost cations along the straight line of the electrostatic potential at its middle's atoms, whose slope is the field. In a polar (001) fluorite that line is fitted with a tail from each face, which falls to 31% a plane, so its field is the one that the middle would have without the faces' distortions. A cubic electrode on a perovskite starts from one registry in both polarities, and otherwise each polarity has its own lowest interfaces. A change in their bonding can outweigh the imperfect screening, and reverse the sign. The barriers' changes on switching also miss our mark. Eight are a mean of 0.7 eV (130%) from measured ones, which is worse than guessing no change. SrRuO₃'s screening length on BaTiO₃ is 2.1 and 3.4 times two measured ones. An electrode twice as thick moved two stacks' changes by 0.05 eV (14 and 10%). Faces of nearly the same energy can have very different barriers, and the search can miss a lower one. Between HfO₂, Hf₀.₅Zr₀.₅O₂ and ZrO₂ on one electrode, beyond the usual shift between those films, 30% of the barriers differed by over 0.25 eV (14% of their mean), and the worst by 2.5 eV, which can reverse the change on switching. So such a difference may come from the face that was found, and not from the film or electrode."]}, {"quantity": "the top electrode's effective screening length, in Å", "methods_and_checks": ["Each is a shorted, periodic stack at 0 K, relaxed in r²SCAN+rVV10 in VASP from one domain, with interfaces that the learned potential PET-MAD proposed. The other methods are single points on that structure. The electrodes are strained onto the film, by amounts and in cells that can differ between members. An alloy is one ordered arrangement. A stack with an electrode of pure Fe, Co or Ni has collinear spin, and any other has no spin, even if it's magnetic. A barrier is the distance from the Fermi level to the film's band edge, extrapolated to its outermost cations along the straight line of the electrostatic potential at its middle's atoms, whose slope is the field. In a polar (001) fluorite that line is fitted with a tail from each face, which falls to 31% a plane, so its field is the one that the middle would have without the faces' distortions. The effective screening length is ε₀ times the barrier's change on switching, over the displacement field's. A cubic electrode on a perovskite starts from one registry in both polarities, and otherwise each polarity has its own lowest interfaces. A change in their bonding can outweigh the imperfect screening, and reverse the sign. The barriers' changes on switching also miss our mark. Eight are a mean of 0.7 eV (130%) from measured ones, which is worse than guessing no change. SrRuO₃'s screening length on BaTiO₃ is 2.1 and 3.4 times two measured ones. An electrode twice as thick moved two stacks' changes by 0.05 eV (14 and 10%). Faces of nearly the same energy can have very different barriers, and the search can miss a lower one. Between HfO₂, Hf₀.₅Zr₀.₅O₂ and ZrO₂ on one electrode, beyond the usual shift between those films, 30% of the barriers differed by over 0.25 eV (14% of their mean), and the worst by 2.5 eV, which can reverse the change on switching. So such a difference may come from the face that was found, and not from the film or electrode."]}, {"quantity": "the field along the polarisation, in MV/cm", "methods_and_checks": ["Each is a shorted, periodic stack at 0 K, relaxed in r²SCAN+rVV10 in VASP from one domain, with interfaces that the learned potential PET-MAD proposed. The other methods are single points on that structure. The electrodes are strained onto the film, by amounts and in cells that can differ between members. An alloy is one ordered arrangement. A stack with an electrode of pure Fe, Co or Ni has collinear spin, and any other has no spin, even if it's magnetic. A barrier is the distance from the Fermi level to the film's band edge, extrapolated to its outermost cations along the straight line of the electrostatic potential at its middle's atoms, whose slope is the field. In a polar (001) fluorite that line is fitted with a tail from each face, which falls to 31% a plane, so its field is the one that the middle would have without the faces' distortions. A cubic electrode on a perovskite starts from one registry in both polarities, and otherwise each polarity has its own lowest interfaces. A change in their bonding can outweigh the imperfect screening, and reverse the sign. The barriers' changes on switching also miss our mark. Eight are a mean of 0.7 eV (130%) from measured ones, which is worse than guessing no change. SrRuO₃'s screening length on BaTiO₃ is 2.1 and 3.4 times two measured ones. An electrode twice as thick moved two stacks' changes by 0.05 eV (14 and 10%). Faces of nearly the same energy can have very different barriers, and the search can miss a lower one. Between HfO₂, Hf₀.₅Zr₀.₅O₂ and ZrO₂ on one electrode, beyond the usual shift between those films, 30% of the barriers differed by over 0.25 eV (14% of their mean), and the worst by 2.5 eV, which can reverse the change on switching. So such a difference may come from the face that was found, and not from the film or electrode."]}]}